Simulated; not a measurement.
{"formula": "NiIr6Ga5", "space_group": "Immm", "property": "orbital make-up of the electronic states", "method": {"name": "r²SCAN, with Löwdin's projections of the states", "program": "our DFT code", "known_error": "In our tests on 61 crystals, our DFT code and VASP agreed within 0.05 eV on a centre and 1 point on a share nine times in ten, but another choice of orbitals often changes a share by 10 to 60% of itself, and typically moves a centre by 0.1 eV, or by 0.3 for an early metal's d and 0.7 for a metal's p."}, "notes": ["Our DFT code projects the states on free atoms' orbitals, made orthogonal by Löwdin's method, and our own script averages over energy, so counts and shares are approximate.", "A shell's centre is the mean energy of the middle 80% of its filled states, over all its element's atoms, and its marks are the means around their 10% and 90% points. Its count includes its share of the bonds, so a formally empty shell has one too.", "Energies are from the Fermi level, and states are counted down to −12 eV, or −17 for Ga 4s and Ga 4p. A shell may have gaps between its marks, so its centre is a mean and needn't be a level. Weight in a distant band can pull a mark far out, and the centre too.", "Densities of states are of both spins, and are converged to about 5%, except beside narrow peaks and in dips. Those at the Fermi level are averaged over about 0.1 eV, so beside a steep edge they take in its tail.", "The rest of the states lies in shells that aren't named, such as most elements' outer s, or in no orbital, as between the atoms. Most metals' empty p shells aren't projected on, so their neighbours' counts and shares take in part of that weight.", "These states are calculated without spin–orbit coupling, which would split Ir 5d.", "The remaining notes are on the crystal's structure and ground state.", "r²SCAN can give a metal moments that are too large, or that the real one lacks, and can choose the wrong order."], "structure": {"cell": {"a": 4.255, "b": 6.013, "c": 12.765}, "sites": [["Ni", "2a", 0, 0, 0], ["Ir", "4h", 0, 0.2485, 0.5], ["Ir", "8l", 0, 0.252, 0.1676], ["Ga", "2d", 0.5, 0, 0.5], ["Ga", "4i", 0, 0, 0.3328], ["Ga", "4j", 0.5, 0, 0.1625]], "relaxed_in": "r²SCAN", "starting_structure": "a calculated one from the Alexandria database"}, "values": {"filled_shells": {"Ni 3d": {"electrons_per_atom": 8.7, "centre_eV": -2.46, "lower_mark_eV": -4.7, "upper_mark_eV": -0.9}, "Ir 5d": {"electrons_per_atom": 8.1, "centre_eV": -3.57, "lower_mark_eV": -6.4, "upper_mark_eV": -1.5}, "Ga 4s": {"electrons_per_atom": 1.0, "centre_eV": -8.73, "lower_mark_eV": -11.3, "upper_mark_eV": -5.0}, "Ga 4p": {"electrons_per_atom": 2.2, "centre_eV": -5.48, "lower_mark_eV": -9.6, "upper_mark_eV": -2.2}}, "states_at_the_fermi_level_per_eV_per_atom": 0.31, "mean_states_per_eV_per_atom_in_ranges_from_the_fermi_level": {"−1.5 to 0 eV": 0.43, "−0.3 to 0 eV": 0.18, "0 to 0.3 eV": 0.5, "0 to 1.5 eV": 0.51}, "shares_at_the_fermi_level_percent": {"Ir 5d": 51, "Ni 3d": 37, "Ga 4p": 6, "Ga 4s": 2, "the rest": 4}, "states_at_the_fermi_level_per_eV_per_atom_of_its_element": {"Ni 3d": 1.38, "Ir 5d": 0.32, "Ga 4s": 0.013, "Ga 4p": 0.045}}, "ground_state": {"method": "r²SCAN", "program": "our DFT code", "energy_above_hull_meV_per_atom": 0, "magnetic_order": "ferromagnetic"}, "notes_on_the_results": {"notes": ["Within 1.5 eV of the Fermi level the density of states, per eV and atom and averaged over about 0.1 eV, is highest (0.99) at the lower end of that range. Within 1.5 eV of the Fermi level it is lowest (0.18) at −0.15 eV."]}, "run_times": {"this_property": ["Our DFT code, r²SCAN single point with density of states (12 atoms, 9×9×9 k-mesh, 16×16×16 k-mesh for the density of states, spin-polarised): 2.6 min on 16 vCPUs (AMD EPYC)."]}}